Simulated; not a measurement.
{"formula": "W9C4", "space_group": "R32", "property": "orbital make-up of the electronic states", "method": {"name": "r²SCAN, with Löwdin's projections of the states", "program": "our DFT code", "known_error": "In our tests on 61 crystals, our DFT code and VASP agreed within 0.05 eV on a centre and 1 point on a share nine times in ten, but another choice of orbitals often changes a share by 10 to 60% of itself, and typically moves a centre by 0.1 eV, or by 0.3 for an early metal's d and 0.7 for a metal's p."}, "notes": ["Our DFT code projects the states on free atoms' orbitals, made orthogonal by Löwdin's method, and our own script averages over energy, so counts and shares are approximate.", "A shell's centre is the mean energy of the middle 80% of its filled states, over all its element's atoms, and its marks are the means around their 10% and 90% points. Its count includes its share of the bonds, so a formally empty shell has one too.", "Energies are from the Fermi level, and states are counted down to −17 eV. A shell may have gaps between its marks, so its centre is a mean and needn't be a level. Weight in a distant band can pull a mark far out, and the centre too.", "Densities of states are of both spins, and are converged to about 5%, except beside narrow peaks and in dips. Those at the Fermi level are averaged over about 0.1 eV, so beside a steep edge they take in its tail.", "The rest of the states lies in shells that aren't named, such as most elements' outer s, or in no orbital, as between the atoms. Most metals' empty p shells aren't projected on, so their neighbours' counts and shares take in part of that weight.", "These states are calculated without spin–orbit coupling, which would split W 5d."], "structure": {"cell": {"a": 8.989, "c": 14.209}, "sites": [["W", "18f", 0.1056, 0.8926, 0.25], ["W", "18f", 0.109, 0.2211, 0.9148], ["W", "18f", 0.109, 0.8877, 0.5857], ["C", "3a", 0, 0, 0], ["C", "3b", 0, 0, 0.5], ["C", "9d", 0.3341, 0, 0], ["C", "9e", 0.6679, 0, 0.5]], "relaxed_in": "r²SCAN", "starting_structure": "a calculated one from the Alexandria database"}, "values": {"filled_shells": {"W 5d": {"electrons_per_atom": 4.9, "centre_eV": -3.72, "lower_mark_eV": -8.2, "upper_mark_eV": -0.9}, "C 2p": {"electrons_per_atom": 3.3, "centre_eV": -6.19, "lower_mark_eV": -8.2, "upper_mark_eV": -3.3}}, "states_at_the_fermi_level_per_eV_per_atom": 0.39, "mean_states_per_eV_per_atom_in_ranges_from_the_fermi_level": {"−1.5 to 0 eV": 0.43, "−0.3 to 0 eV": 0.41, "0 to 0.3 eV": 0.43, "0 to 1.5 eV": 0.59}, "shares_at_the_fermi_level_percent": {"W 5d": 91, "C 2p": 5, "the rest": 5}, "states_at_the_fermi_level_per_eV_per_atom_of_its_element": {"W 5d": 0.51, "C 2p": 0.06}}, "ground_state": {"method": "r²SCAN", "program": "our DFT code", "energy_above_hull_meV_per_atom": 119, "magnetic_order": "none"}, "notes_on_the_results": {"notes": ["Within 1.5 eV of the Fermi level the density of states, per eV and atom and averaged over about 0.1 eV, is highest (0.70) at +0.75 eV. Within 1.5 eV of the Fermi level it is lowest (0.38) at −0.05 eV."]}, "run_times": {"this_property": ["Our DFT code, r²SCAN single point with density of states (26 atoms, 5×5×5 k-mesh, 10×10×10 k-mesh for the density of states): 1.9 min on 16 vCPUs (AMD EPYC)."]}}